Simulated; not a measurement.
{"formula": "CaSn(SO4)3", "space_group": "R3c", "property": "elastic stiffness", "method": {"name": "r²SCAN, from the stresses under small strains with the atoms relaxed, at 0 K", "program": "dft", "known_error": "In our tests of r²SCAN on semiconductors and insulators without moments, the bulk modulus was typically 6% from the measured one (167 crystals), and the shear modulus 4%, mostly too high (57)."}, "notes": ["The values leave out spin–orbit coupling.", "The remaining notes are on the crystal's structure and ground state.", "The gap in r²SCAN is typically 20 to 30% too narrow, by our tests."], "caution": "Some of these results are doubtful; see the notes after them.", "structure": {"cell": {"a": 8.771, "c": 23.347}, "sites": [["Ca", "6a", 0, 0, -0.0019], ["Sn", "6a", 0, 0, 0.2083], ["S", "18b", 0.0803, 0.3644, 0.2786], ["O", "18b", 0.101, 0.2096, 0.2628], ["O", "18b", 0.0703, 0.4294, 0.6322], ["O", "18b", 0.1308, 0.4866, 0.2315], ["O", "18b", 0.2111, 0.4408, 0.3277]], "relaxed_in": "r²SCAN", "starting_structure": "a calculated one from the Materials Project"}, "values": {"bulk_modulus_GPa": null, "shear_modulus_GPa": null, "young_modulus_GPa": null, "poisson_ratio": null, "elastically_stable": null, "elastic_constants_GPa": null, "density_g_per_cm3": 2.86}, "ground_state": {"method": "r²SCAN", "program": "dft", "energy_above_hull_meV_per_atom": 0, "magnetic_order": "none"}, "notes_on_the_results": {"notes": ["A strain of about 1% moves atoms by up to 0.17 Å, too far for the stresses to be taken as linear in it, so there are no reliable elastic constants. The crystal is very soft along that motion, or unstable. Atoms of the site O3, counting that element's sites in the structure's order, move furthest, one of them roughly along [021], under the strain ε₁ = −1% (x along a and y in the plane of a and b).", "A linear fit to the stresses all the same gives, in GPa, C₁₁ = 77.2, C₁₂ = 37.9, C₁₃ = 59.1, C₃₃ = 91.7, C₄₄ = 52.2, C₁₄ = −18.4 (atoms relaxed under strains of about 1%, x along a and y in the plane of a and b). Hill's mean of those gives a bulk modulus of 59.8 GPa and a shear modulus of 23.4 GPa. These numbers may be far off, and don't count as results.", "The remaining notes are on the crystal's structure and ground state.", "The crystal's relaxation moved far from the starting structure."]}, "run_times": {"this_property": ["r²SCAN relaxation in a fixed cell for the elastic constants, 4 runs (34 atoms, 50 k-points): from 28 s (6 steps) to 1.9 min (11 steps) on 16 vCPUs, summing to 4.9 min."]}}